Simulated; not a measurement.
{"formula": "Ca2Nb2O7", "space_group": "P2_1", "property": "lattice thermal conductivity", "of": {"temperature_K": 300}, "method": {"name": "the phonons' Boltzmann equation with three-phonon, four-phonon and isotope scattering, and wave-like tunnelling between branches, on forces from r²SCAN", "program": "The DFT code, phono3py 4.13 and FourPhonon 1.3, with our own scripts for the force constants", "known_error": "In our test of r²SCAN near 300 K on 44 crystals that are bonded in three dimensions, it lay typically 13% above single crystals' measured values and 50% above polycrystals', and one in ten was off by a factor of 2."}, "notes": ["The crystal is taken as perfectly ordered, and any mixing of its elements on one kind of site, as in a solid solution, would usually lower the conductivity, and greatly if their masses differ widely.", "The conductivity is a mean over directions, for the perfect lattice as it is at 0 K, whether or not that survives to this temperature.", "The force constants were fitted to the forces in 142 randomly displaced supercells, with Born charges found by perturbation theory with r²SCAN.", "The strongest bonds set the cubic forces' share, which says little of a loosely held atom.", "The carriers' medians are weighted by the heat that each mode carries, and that of the free path needn't be the product of the other two. These medians follow whichever modes still carry the heat, so more scattering can raise them.", "Branches are counted from the lowest at each wavevector.", "The phonons' mesh has 105 wavevectors, and a listed mode's share of the heat is that of all its equivalent wavevectors together. The modes nearest Γ also stand for the longer waves that the mesh misses, so their shares, and those of the lowest frequencies, depend on the mesh.", "Tunnelling between branches is in the conductivity, and is left out of the shares of the heat and of the medians.", "An element's sites are numbered in the order in which the structure lists them.", "Wavevectors q are in the reciprocal axes of the conventional cell.", "The remaining notes are on the crystal's structure and ground state.", "In a wide-gap oxide of Ti, V, Nb, Ta, Mo or W, the gap in r²SCAN is typically 0 to 15% below the measured edge of absorption, by our tests."], "values": {"conductivity_W_per_m_K": 2.4, "conductivity_by_axis_W_per_m_K": {"a": 3.1, "b": 2.4, "c": 1.7}, "principal_conductivities_W_per_m_K": [1.6, 2.4, 3.1], "isotopically_pure_conductivity_W_per_m_K": 2.4, "conductivity_in_100_nm_grains_W_per_m_K": 2.0, "conductivity_by_axis_within_one_100_nm_grain_W_per_m_K": {"a": 2.7, "b": 2.0, "c": 1.3}, "frequency_below_which_heat_is_carried_in_100_nm_grains_cm-1": {"50%": 69, "90%": 270}, "percent_of_heat_by_the_lowest_three_branches_in_100_nm_grains": 58, "lattice_thermal_diffusivity_mm2_per_s": 0.95, "isochoric_heat_capacity_MJ_per_m3_K": 2.52, "heat_carriers": {"median_free_path_nm": 21, "median_speed_km_per_s": 3.3, "median_lifetime_ps": 5.3, "percent_of_heat_capacity_that_carries_half_the_heat": 0.37}, "frequency_below_which_heat_is_carried_cm-1": {"50%": 58, "90%": 206}, "percent_of_heat_by_frequency_cm-1": {"0 to 50": 36, "50 to 100": 42, "100 to 150": 7, "150 to 200": 4, "200 to 250": 2, "250 to 300": 2, "300 to 350": 1, "350 to 400": 1, "over 400": 5}, "percent_of_heat_by_branch": {"1": 20, "2": 35, "3": 11, "4": 7, "5": 5, "6": 2, "7 to 132": 21}, "modes_that_carry_the_most_heat": [{"branch": 2, "at": "q = (0, 0, 1/3)", "equivalent_wavevectors": 2, "frequency_cm-1": 30, "speed_km_per_s": 3.3, "lifetime_ps": 43, "percent_of_heat": 8.0}, {"branch": 1, "at": "q = (1/5, 0, 0)", "equivalent_wavevectors": 2, "frequency_cm-1": 33, "speed_km_per_s": 3.7, "lifetime_ps": 23, "percent_of_heat": 5.3}, {"branch": 3, "at": "q = (0, 1/7, 0)", "equivalent_wavevectors": 2, "frequency_cm-1": 59, "speed_km_per_s": 6.2, "lifetime_ps": 6.8, "percent_of_heat": 4.5}, {"branch": 2, "at": "q = (0, 1/7, 0)", "equivalent_wavevectors": 2, "frequency_cm-1": 39, "speed_km_per_s": 4.2, "lifetime_ps": 14, "percent_of_heat": 4.2}, {"branch": 2, "at": "q = (0, 1/7, 1/3)", "equivalent_wavevectors": 4, "frequency_cm-1": 48, "speed_km_per_s": 3.5, "lifetime_ps": 11, "percent_of_heat": 4.0}, {"branch": 4, "at": "q = (1/5, 0, 0)", "equivalent_wavevectors": 2, "frequency_cm-1": 69, "speed_km_per_s": 6.5, "lifetime_ps": 5.3, "percent_of_heat": 3.7}, {"branch": 2, "at": "q = (1/5, 0, 0)", "equivalent_wavevectors": 2, "frequency_cm-1": 39, "speed_km_per_s": 4.3, "lifetime_ps": 11, "percent_of_heat": 3.5}, {"branch": 2, "at": "q = (1/5, 1/7, 0)", "equivalent_wavevectors": 4, "frequency_cm-1": 50, "speed_km_per_s": 3.5, "lifetime_ps": 9.2, "percent_of_heat": 3.3}], "heat_capacity_weighted_anharmonic_linewidth_percent_of_frequency": 2.9, "cubic_forces_at_classical_thermal_displacements_percent_of_harmonic": 15, "four_phonon_percent_of_heat_carrying_phonons_scattering": 7, "tunnelling_percent_of_conductivity": 34}, "structure": {"cell": {"a": 7.677, "b": 5.484, "c": 13.432, "beta": 98.31}, "sites": [["Ca", "2a", 0.1398, 0, 0.0661], ["Ca", "2a", 0.23, 0.4196, 0.4144], ["Ca", "2a", 0.2829, 0.9034, 0.6233], ["Ca", "2a", 0.3581, 0.4278, 0.8982], ["Nb", "2a", 0.0323, 0.4177, 0.616], ["Nb", "2a", 0.0784, 0.9368, 0.823], ["Nb", "2a", 0.4119, 0.4411, 0.1742], ["Nb", "2a", 0.4739, 0.9171, 0.382], ["O", "2a", 0.0163, 0.0981, 0.6807], ["O", "2a", 0.05, 0.6866, 0.52], ["O", "2a", 0.0731, 0.206, 0.9047], ["O", "2a", 0.1171, 0.611, 0.7244], ["O", "2a", 0.1358, 0.716, 0.9269], ["O", "2a", 0.1729, 0.3327, 0.1941], ["O", "2a", 0.2225, 0.9837, 0.3899], ["O", "2a", 0.2716, 0.3151, 0.5873], ["O", "2a", 0.3269, 0.0067, 0.8022], ["O", "2a", 0.3664, 0.7328, 0.1149], ["O", "2a", 0.4128, 0.2374, 0.0617], ["O", "2a", 0.4277, 0.5947, 0.3215], ["O", "2a", 0.4608, 0.6849, 0.5213], ["O", "2a", 0.4964, 0.608, 0.7274]], "relaxed_in": "r²SCAN", "starting_structure": "a calculated one from the Materials Project"}, "ground_state": {"method": "r²SCAN", "program": "dft", "energy_above_hull_meV_per_atom": 0, "magnetic_order": "none"}, "notes_on_the_results": {"notes": ["The direction of the lowest principal value lies along the normal to a and b.", "The conductivity would be 5% higher without four-phonon scattering, and unchanged in the relaxation-time approximation.", "Our own correction for the longest sound waves, which phono3py's mesh samples poorly, gives 15% of the conductivity.", "The grains' walls are taken to scatter every phonon. The conductivity in grains includes 0.81 W/(m K) of tunnelling, which was calculated again with the walls' scattering added to the modes' widths. The values by axis within one grain include tunnelling.", "Tunnelling isn't calculated again for the mean values without four-phonon scattering and with one isotope of each element, but is held at 0.81 W/(m K).", "By the fitted force constants, the lowest optical mode at Γ is 59 cm⁻¹, with 45% of its kinetic energy on Nb (18% on Nb2 and 17% on Nb3), 29% on Ca (21% on Ca4) and 26% on O; and the lowest mode of the waves that double the cell, at q = (0, 0, 1/2), is 29 cm⁻¹, moving the atoms mostly along b, with 49% of its kinetic energy on Nb (16% on Nb1 and 15% on Nb4), 32% on O and 19% on Ca. Under 40 cm⁻¹ the fit can be off by tens of cm⁻¹, and can hide a weak instability. A mode can be low because its atoms are heavy, so these shares needn't show which atom is held most loosely.", "A separate calculation of its harmonic spectrum, by frozen waves, found no imaginary mode at its own wavevectors."]}, "run_times": {"this_property": ["Drawing of randomly displaced supercells: 8 s on 4 vCPUs (AMD EPYC).", "r²SCAN single point, 146 runs: from 9 s (132 atoms, 2 k-points) to 99 s (220 atoms, 6 k-points) on 16 vCPUs (AMD EPYC), summing to 68 min.", "r²SCAN DFPT permittivity and Born charges with their ground state (44 atoms, 18 k-points, further k-points of its own for the field's response): 73 s on 16 vCPUs (AMD EPYC).", "phono3py and FourPhonon, phonon Boltzmann transport with three-phonon scattering and randomly sampled four-phonon processes, after a fit of force constants to given forces (44 atoms, 105 three-phonon q-points): 91 min on 16 vCPUs (Intel Xeon).", "Together these used 43 vCPU-hours."]}}